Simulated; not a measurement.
{"formula": "Sc3Zr3RuBi2", "space_group": "P-62m", "property": "relaxed structure and formation energy", "method": {"name": "r²SCAN", "program": "our DFT code", "known_error": "On compounds other than oxides and halides in our tests, it missed measured formation enthalpies by 0.06 eV per atom and volumes by 1.6% on average. Its competing phases and elements may have used any of our builds. Put on one zero, their energies agreed within 0.13 meV per atom in nine of ten, but about one magnetic run in fifty ended in another state."}, "notes": ["A learned potential took the relaxation's first steps, and DFT finished it. No distortion of lower symmetry was looked for, except any that an order of spins or orbitals brings, so the crystal may be unstable against one.", "The values with spin–orbit coupling rest on a further run, with no atom moved and the spins started along c. All the others leave it out. In our tests on six compounds, our DFT code and VASP differed by 0.01 eV per atom on average in the coupling's effect on the formation energy.", "The hull is built from a list of measured and predicted phases of these elements, in the same method. Most of those were relaxed by a learned potential and then loosely by DFT, which in a few left the potential's cell as it was.", "In our tests the cohesive energies of 22 transition metals missed by 0.4 eV per atom on average, and a compound carries its elements' errors in proportion.", "Without spin–orbit coupling, which lowers free atoms of Tl, Pb, Bi and Po, the cohesive energy is too high.", "The states at the Fermi level are averaged over about 0.1 eV.", "Our list of phases has no other structure of this formula, so none was compared."], "caution": "Some of these results are doubtful; see the notes after them.", "values": {"formation_energy_eV_per_atom": -0.503, "energy_above_hull_meV_per_atom": 79, "cohesive_energy_eV_per_atom": 4.95, "band_gap_eV": 0.0, "states_at_fermi_level_per_eV_per_atom": 1.11, "unenhanced_sommerfeld_coefficient_mJ_per_K2_per_mol_of_atoms": 2.62, "density_g_per_cm3": 7.4, "volume_Å3_per_atom": 23.14, "magnetic_order": "ferromagnetic", "kind_of_order_is_decided_in_this_method": false, "net_moment_μB_per_formula_unit": 1.75, "formation_energy_with_spin_orbit_eV_per_atom": -0.483, "band_gap_with_spin_orbit_eV": 0.0, "states_at_fermi_level_with_spin_orbit_per_eV_per_atom": 1.17, "dimensions_of_bonding": 3, "is_polar": false, "nearest_neighbours_Å": {"Zr–Ru": 2.69, "Sc–Bi": 3.1, "Zr–Bi": 3.1}, "neighbours": {"Sc": "4 Bi at 3.10 Å, 1 Ru at 3.11 Å and 6 Zr (4 at 3.32 and 2 at 3.50 Å)", "Zr": "2 Ru at 2.69 Å (90° apart), 2 Bi at 3.10 Å, 2 Zr at 3.28 Å and 6 Sc (4 at 3.32 and 2 at 3.50 Å)", "Ru": "6 Zr at 2.69 Å and 3 Sc at 3.11 Å", "Bi": "3 Zr at 3.10 Å and 6 Sc at 3.10 Å"}, "shortest_distances_of_other_pairs_Å": {"Sc–Sc": 3.81, "Ru–Ru": 3.81, "Bi–Bi": 3.81}, "lowest_mixture_of_other_formulas": [{"formula": "ScZr2Bi", "space_group": "Cmcm", "share_of_atoms": 0.444, "formation_energy_eV_per_atom": -0.455, "structure_is_from": "Alexandria"}, {"formula": "Sc2Bi", "space_group": "P4/nmm", "share_of_atoms": 0.333, "formation_energy_eV_per_atom": -0.66, "structure_is_by_analogy": true}, {"formula": "ZrRu", "space_group": "Pm-3m", "share_of_atoms": 0.222, "formation_energy_eV_per_atom": -0.72, "structure_is_from": "the Materials Project"}], "energy_above_that_mixture_meV_per_atom": 79}, "structure": {"cell": {"a": 7.946, "c": 3.808}, "sites": [["Sc", "3f", 0.3917, 0, 0], ["Zr", "3g", 0.7617, 0, 0.5], ["Ru", "1a", 0, 0, 0], ["Bi", "2d", "1/3", "2/3", 0.5]], "relaxed_in": "r²SCAN", "before_relaxation": {"source": "a calculated one from the Open Quantum Materials Database", "space_group": "P-62m", "cell": {"a": 7.971, "c": 3.782}, "sites": [["Sc", "3f", 0.3885, 0, 0], ["Zr", "3g", 0.7589, 0, 0.5], ["Ru", "1a", 0, 0, 0], ["Bi", "2d", "1/3", "2/3", 0.5]]}}, "notes_on_the_results": {"notes": ["The formation energy is relative to hcp Sc (ferromagnetic in r²SCAN, unlike the real metal; the moments lower that metal by about 40 meV per Sc atom), ω-Zr (lower in r²SCAN than its usual form), hcp Ru and rhombohedral Bi.", "The magnetic order is undecided, since the lowest states are too close to rank with confidence. DFT often gives a metal weak moments that the real one lacks, so this one's may not be real."]}, "run_times": {"relaxation_and_ground_state": ["The learned potential PET-MAD, first guess at the structure, which DFT may not use (9 atoms): 8 s on 4 vCPUs (AMD EPYC).", "Our DFT code, r²SCAN single point, 8 runs (9 atoms): from 9 s (225 k-points, light settings) to 43 s (225 k-points, spin-polarised, light settings) on 4 vCPUs (AMD EPYC), summing to 2.6 min.", "Our DFT code, r²SCAN single point, 5 runs (spin-polarised): from 17 s (9 atoms, 637 k-points) to 99 s (18 atoms, 5×5×5 k-mesh, light settings) on 16 vCPUs, summing to 4.5 min.", "Our DFT code, r²SCAN relaxation, 2 runs (9 atoms): 18 s (637 k-points, 4 steps) and 27 s (250 k-points, spin-polarised, 6 steps) on 16 vCPUs (AMD EPYC).", "Our DFT code, r²SCAN single point with band energies (9 atoms, 637 k-points, bands at 128 k-points, spin-polarised): 27 s on 16 vCPUs (AMD EPYC).", "Our DFT code, r²SCAN single point with density of states (9 atoms, 128 k-points, 1,024-point k-mesh for the density of states, spin-polarised): 15 s on 16 vCPUs (AMD EPYC).", "Our DFT code, r²SCAN+SOC single point with density of states (9 atoms, 128 k-points, 1,024-point k-mesh for the density of states): 41 s on 16 vCPUs (AMD EPYC).", "Together these used 2.0 vCPU-hours."]}}